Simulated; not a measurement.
{"formula": "BaNiN3", "space_group": "C2/m", "property": "dielectric response", "method": {"name": "r²SCAN perturbation theory, at 0 K", "program": "dft", "known_error": "In our tests against measurements, in r²SCAN, electronic permittivities over 5, in transition metals' compounds, were typically 16% too high (12 crystals), and static ones under 20 in those compounds were 13% off (10, mostly measured at room temperature)."}, "notes": ["In our tests on crystals that have gaps under 1.5 eV and no Pb or Bi, the electronic permittivity was up to 40% off.", "The indices and the reflectance, at normal incidence, hold well below the gap and above the vibrations, and the polarisability is by Clausius and Mossotti's relation. A single permittivity is a mean over directions, and the single index and the reflectance follow from the mean electronic permittivity. The principal indices are listed lowest first, and the birefringence is their spread.", "Tensors have x along a and y in the plane of a and b, and a Born tensor is that of the atom at its site's listed position, with a row for each direction of the field. An element's sites are numbered in the structure's order.", "The listed frequencies are harmonic, at Γ and transverse, with each degenerate set given once. Stability away from Γ wasn't calculated."], "caution": "Some of these results are doubtful; see the notes after them.", "structure": {"cell": {"a": 11.519, "b": 4.411, "c": 7.71, "beta": 101.69}, "sites": [["Ba", "4i", 0.1726, 0, 0.2976], ["Ni", "4i", 0.4647, 0, 0.3572], ["N", "4i", 0.3549, 0, 0.9935], ["N", "4i", 0.3755, 0, 0.5303], ["N", "4i", 0.4014, 0, 0.1404]], "relaxed_in": "r²SCAN", "starting_structure": "a calculated one from the Alexandria database"}, "values": {"static_permittivity": 11.5, "electronic_permittivity": 6.92, "ionic_permittivity": 4.58, "refractive_index": 2.63, "principal_refractive_indices": [2.133, 2.471, 3.18], "birefringence": 1.047, "reflectance_below_the_gap": 0.202, "electronic_polarisability_Å3_per_formula_unit": 15.2, "static_permittivity_tensor": [[12.0, 0, 1.5], [0, 9.13, 0], [1.5, 0, 13.4]], "electronic_permittivity_tensor": [[6.29, 0, 0.83], [0, 4.55, 0], [0.83, 0, 9.93]], "born_charges_e": [{"site": "Ba", "mean": 2.73, "tensor": [[3.17, 0, 0.08], [0, 2.83, 0], [0.32, 0, 2.19]]}, {"site": "Ni", "mean": -0.74, "tensor": [[0.19, 0, -0.36], [0, -0.6, 0], [-0.38, 0, -1.81]]}, {"site": "N1", "mean": -2.47, "tensor": [[-1.01, 0, -1.37], [0, -0.56, 0], [-1.45, 0, -5.83]]}, {"site": "N2", "mean": -1.92, "tensor": [[-3.14, 0, 0.08], [0, -1.67, 0], [0.22, 0, -0.96]]}, {"site": "N3", "mean": 2.4, "tensor": [[0.8, 0, 1.57], [0, 0, 0], [1.28, 0, 6.41]]}], "infrared_active_frequencies_cm-1": [99, 104, 126, 128, 160, 334, 446, 479, 494, 611, 621, 1906], "permittivity_that_each_adds": [0.81, 0.58, 0.8, 0.41, 0.97, 0.31, 0.0, 0.19, 0.08, 0.06, 0.09, 0.28], "other_optical_frequencies_cm-1": [83, 84, 86, 123, 148, 148, 168, 244, 297, 345, 449, 500, 609, 703, 2002], "highest_polar_longitudinal_frequency_cm-1": 1985}, "ground_state": {"method": "r²SCAN", "program": "dft", "energy_above_hull_meV_per_atom": 55, "magnetic_order": "none"}, "notes_on_the_results": {"notes": ["The k-mesh may be coarse for the vibrations. It wasn't refined further, since a small error in their forces would change the static permittivity by under 4%.", "The least direct gap is only 0.62 eV in r²SCAN, whose gaps are usually too narrow, so the electronic permittivity and the figures that grow with it may be too large. In our tests r²SCAN's ε∞ was 7% above measurement in GaAs, but 29% in Cu₂O, whose band edge has d states.", "Of the 4.58 that the ions add to the mean permittivity, 0.97 comes from the vibration at 160 cm⁻¹ (kinetic energy 52% Ni, 29% Ba and 18% N), 0.81 from that at 99 cm⁻¹ (78% N and 21% Ba) and 0.80 from that at 126 cm⁻¹ (42% Ba, 38% Ni and 20% N). The polar vibrations' mean frequency, weighted by what each adds and taken over inverse squares, is 135 cm⁻¹.", "The lowest optical vibration's kinetic energy is 97% Ba, and the highest one's 100% N.", "The structure's symmetry forbids piezoelectricity.", "The remaining notes are on the crystal's structure and ground state.", "At its size, the gap in r²SCAN is typically 20 to 40% too narrow, by our tests, and can be under half the real one."]}, "run_times": {"this_property": ["r²SCAN DFPT Γ-point phonons, permittivity and Born charges with their ground state (10 atoms, 200 k-points, further k-points of its own for the field's response): 57 s on 16 vCPUs (Intel Xeon)."]}}